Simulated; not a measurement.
{"property": "formation energy and charge levels of a defect in a 2D semiconductor or insulator", "host": "monolayer WSe₂ (2H)", "formula": "WSe2", "defect": "Ta on a site of W beside an adatom of H", "symbol": "Ta_W–H_ad", "series": ["Atoms on a site of W, beside an adatom of H, in monolayer WSe₂, with what is put in changing", "Monolayers with Ta on the site of a cation beside H as an adatom, with the host changing"], "method": "Plane-wave PAW DFT in our DFT code, on a free-standing monolayer that repeats only in its plane, with no symmetry and no vibrations. r²SCAN+rVV10 made 106 rough relaxations in a cell of 48 sites at one k-point, from different sites, remade bonds, random moves and net spins, and from the lowest neutral shapes among 120 relaxations in the learned potential PET-MAD and in another. r²SCAN+rVV10 relaxed the lowest few at each charge in the main cell of 108 sites at Γ, and HSE06, which has no dispersion here, relaxed the lowest few of those, and each charge's shape at the next. r²SCAN+rVV10 also tried HSE06's lowest. rev-vdW-DF2 relaxed only r²SCAN+rVV10's lowest, or failing that HSE06's. Each of these three functionals has its own lattice, which is held. Forces were brought under 0.025 eV/Å. The charges from −2 to +2 were tried. The screened hybrid is a single point on HSE06's structure. It is r²SCAN with a share of exact exchange that follows the sheet's calculated screening, from 6% at short range to 100% at long range. Spin–orbit coupling is only in the values that name it, which are single points with any moment along the normal. Each listed charge's lowest state in the main cell was tested by our DFT code's search for lower electronic states. A charged cell is corrected to a lone defect by our own form of the dielectric-slab correction (after Komsa and others, Phys. Rev. X 4, 031044), with r²SCAN+rVV10's static polarisabilities and the far atoms' potentials.", "lab_check_and_known_error": "This kind missed its lab check for levels, sites and ionisation energies, and passed it for the type of doping. The levels were measured by tunnelling in Mo and W dichalcogenides on substrates, while these sheets are free, and are themselves uncertain by 0.1 to 0.35 eV. With spin–orbit shifts added, HSE06's one-electron levels missed 21 measured depths by 0.30 eV on average (14% of the gap, against a mark of 10%), mostly by being shallower, and ordered 87% of clearly different pairs rightly. Its charge transition levels missed 12 by 0.29 eV (15%), the screened hybrid's by 0.27 (14%), and both ordered only 55% rightly. HSE06 had the measured type of doping in 24 of 26 cases, and the site, shape or spin in 10 of 14, some of them measured on thicker crystals, and two hosts' ionisation energies missed by 3% on average. Before doubtful measurements were set aside those were 25 of 29, 10 of 15 and, for three hosts, 6%. No formation energy was checked against a measurement. In r²SCAN+rVV10, and mostly in Mo and W dichalcogenides, a cell about twice as large moved formation energies and levels by 0.02 eV on average (under 1% of the mean energy or gap), though a shallow carrier's can move by 0.2. In that functional VASP repeated 49 formation energies to 0.02 eV on average (0.7% of their mean size), and 99 levels to under 0.01 eV (0.3% of the gap). In 59 cases from across this kind, a search with three times the starts found an HSE06 state that was over 0.1 eV lower (4% of a typical gap) at 10 of 195 charges, by up to 0.85 eV, though at none in a Mo or W dichalcogenide.", "definitions": "A defect counts as named while its guests stay near their sites and no other atom leaves its own by most of a bond. Other defects of the same atoms, such as swaps, weren't searched in full. Charge transition levels are thermodynamic, between the lowest shapes and spins found at each charge, and include the weakly screened energy of charging a sheet in vacuum. Of the band gaps, only the screened hybrid's and G₀W₀'s have that energy too, so a level just beyond another method's edge (a negative depth) can be inside a free sheet's gap. The screened hybrid's depths can be a few tenths of an eV too large, as its gap is mostly wider than G₀W₀'s and lacks spin–orbit coupling. A substrate or a dielectric would narrow the gap, and make donors and acceptors shallower. A carrier spreads over the cell if its mean weight on the outer half of the atoms is over 60% of that on all. A charge that is only such a carrier isn't counted, and a method that doesn't hold a charge has no value for its levels. A defect that is positive at mid-gap acts as a donor, and one that is negative as an acceptor, while a neutral one may still be a deep trap. There two charges are given where a level lies within 0.1 eV, and a neutral defect's spread carrier counts as given up. The screening length is 2π times the in-plane polarisability. One-electron levels are Kohn–Sham eigenvalues above that method's valence band, aligned by the far atoms with no charge correction. They're among the ten bands on either side of the last filled one, less those that spread over the cell. Without spin or spin–orbit coupling each holds two electrons. HSE06's solid reservoirs have r²SCAN+rVV10's cells, which are scaled to its own minimum unless they hold layers, chains or molecules. In a limit that is rich in one of the host's elements, the monolayer sets the other's, and no further compound is considered. A method in which the monolayer is unstable against its elements has no such limits. Heights count from the bent sheet, and nearest atoms are in Å from the defect's middle, with z along the normal. Moments are Hirshfeld's. A small v is a vacancy.", "notes": ["In HSE06 and r²SCAN+rVV10 neutral Ta_W–H_ad is metastable, since the same atoms are lower as another defect, which is described at the end. No barrier between them was calculated, and no other neutral value is of that form.", "At the charge +2, r²SCAN+rVV10 didn't hold a further hole at the defect.", "At the charge +1, r²SCAN+rVV10 didn't hold a further hole at the defect.", "In HSE06 the charge -1 is stable over less than 0.15 eV, which is within the method's error."], "host_values": {"lattice_constants_Å": {"HSE06": [3.287], "r²SCAN+rVV10": [3.299], "rev-vdW-DF2": [3.304]}, "bonds_in_HSE06_Å": {"W–Se": [2.52]}, "band_gap_eV": {"HSE06": 2.08, "screened hybrid": 2.58, "r²SCAN+rVV10": 1.7, "rev-vdW-DF2": 1.6, "r²SCAN+rVV10 with spin–orbit coupling": 1.41, "G₀W₀ from r²SCAN, on HSE06's structure": 2.35}, "valence_band_from_the_vacuum_eV": {"HSE06": -5.47, "screened hybrid": -5.77, "r²SCAN+rVV10": -5.34, "rev-vdW-DF2": -5.31, "r²SCAN+rVV10 with spin–orbit coupling": -5.09}, "static_screening_length_in_r²SCAN+rVV10_Å": 44.1, "formation_energy_eV_per_formula_unit": {"HSE06": -1.94, "r²SCAN+rVV10": -1.62, "rev-vdW-DF2": -1.48}}, "formation_energy_when_neutral_eV": {"caution": "Some of these results are doubtful; see the notes after them.", "from bcc Ta, H₂ gas and bcc W": {"HSE06": -0.18, "r²SCAN+rVV10": -0.15, "rev-vdW-DF2": 0.01}, "on the two limits": "They are lower bounds, since a guest's own compounds with the host's elements may form first, which can raise them by several eV.", "W-rich, with Ta from bcc Ta and H from H₂ gas": {"HSE06": -0.18, "r²SCAN+rVV10": -0.15, "rev-vdW-DF2": 0.01}, "Se-rich, with Ta from bcc Ta and H from H₂ gas": {"HSE06": -2.13, "r²SCAN+rVV10": -1.78, "rev-vdW-DF2": -1.47}, "notes_on_the_results": {"caution": ["At the charge 0 the same atoms were 0.9 eV lower as another defect, in HSE06, which isn't counted."]}}, "energy_to_part_it_into_its_two_neutral_defects_eV": {"HSE06": 1.51, "r²SCAN+rVV10": 1.37, "rev-vdW-DF2": 1.33}, "charge_with_the_Fermi_level_at_mid_gap": {"HSE06": "0", "screened hybrid": "0", "r²SCAN+rVV10": "0", "rev-vdW-DF2": "0"}, "charges_stable_within_the_gap": {"HSE06": [0, -1], "screened hybrid": [0, -1]}, "charge_transition_levels": [{"transition": "(0/-1)", "caution": "Some of these results are doubtful; see the notes after them.", "from_the_vacuum_eV": {"HSE06": -3.47, "screened hybrid": -3.54, "r²SCAN+rVV10": -3.55, "rev-vdW-DF2": -3.57, "r²SCAN+rVV10 with spin–orbit coupling": -3.55}, "above_the_valence_band_eV": {"HSE06": 2.0, "screened hybrid": 2.23, "r²SCAN+rVV10": 1.8, "rev-vdW-DF2": 1.75, "r²SCAN+rVV10 with spin–orbit coupling": 1.54}, "below_the_conduction_band_eV": {"HSE06": 0.07, "screened hybrid": 0.35, "r²SCAN+rVV10": -0.1, "rev-vdW-DF2": -0.15, "r²SCAN+rVV10 with spin–orbit coupling": -0.13}, "notes_on_the_results": {"caution": ["At the charge 0 the same atoms were 0.9 eV lower as another defect, in HSE06, which isn't counted. At the charge -1 the same atoms were 0.8 eV lower as another defect, in r²SCAN+rVV10's rough search, which isn't counted."]}}, {"transition": "(-1/-2)", "caution": "Some of these results are doubtful; see the notes after them.", "from_the_vacuum_eV": {"HSE06": -2.97, "screened hybrid": -3.0, "r²SCAN+rVV10": -3.04, "rev-vdW-DF2": -3.22, "r²SCAN+rVV10 with spin–orbit coupling": -3.05}, "above_the_valence_band_eV": {"HSE06": 2.5, "screened hybrid": 2.77, "r²SCAN+rVV10": 2.3, "rev-vdW-DF2": 2.09, "r²SCAN+rVV10 with spin–orbit coupling": 2.04}, "below_the_conduction_band_eV": {"HSE06": -0.42, "screened hybrid": -0.19, "r²SCAN+rVV10": -0.6, "rev-vdW-DF2": -0.49, "r²SCAN+rVV10 with spin–orbit coupling": -0.63}, "notes_on_the_results": {"caution": ["At the charge -1 the same atoms were 0.8 eV lower as another defect, in r²SCAN+rVV10's rough search, which isn't counted."]}}], "agreement_of_the_methods": "HSE06, r²SCAN+rVV10 and rev-vdW-DF2 disagree on the sign of the formation energy from the elements, and span 0.19 eV, or 106% of the largest. HSE06, screened hybrid, r²SCAN+rVV10 and rev-vdW-DF2 agree on its charge at mid-gap. From the vacuum, the 4 functionals' (0/-1) levels span 0.10 eV, or 5% of HSE06's gap. From the vacuum, the 4 functionals' (-1/-2) levels span 0.25 eV, or 12% of HSE06's gap.", "states": [{"charge": 0, "method": "HSE06", "net_spin_μB": 0, "structure": "One Ta lies on a site of W, with 1 H at 1.89 Å, 6 Se at 2.56 (×3), 2.60 (×2) and 2.70 Å and 6 W at 3.31 Å. One H lies 1.86 Å along the normal and 0.40 Å sideways from a site of W, with 1 Se at 1.69 Å and 1 Ta at 1.89 Å. The Ta and the H are 1.89 Å apart.", "Bader_charges_e": ["Ta +1.59", "H -0.08"], "one_electron_levels_in_the_gap_eV": {"HSE06": [], "r²SCAN+rVV10 with spin–orbit coupling": []}, "nearest_atoms": ["Ta 0.00 -0.20 0.04", "H 0.00 0.20 1.89", "Se 0.00 1.88 1.77", "Se 1.72 -1.20 1.71", "Se -1.73 -1.20 1.70", "Se 0.00 1.74 -1.63", "Se 1.67 -1.16 -1.64", "Se -1.67 -1.16 -1.64", "W -1.67 2.66 0.04", "W 1.66 2.66 0.04", "W 1.65 -3.07 0.02", "W -1.66 -3.07 0.02", "W -3.32 -0.20 0.03", "W 3.31 -0.20 0.03", "Se 3.31 1.70 1.69", "Se -3.32 1.70 1.69"], "next_states_found": [{"higher_by_eV": {"HSE06": 0.2}, "net_spin_μB": 0, "structure": "One Ta lies 0.09 Å sideways from a site of W, with 6 Se at 2.54 (×3), 2.55 (×2) and 2.58 Å and 6 W at 3.23 (×2), 3.31 (×2) and 3.45 (×2) Å. One H lies 1.33 Å beyond the sheet's outer plane of atoms, in line with a site of Se along the normal, with 1 Se at 1.47 Å. The Ta and the H are 3.73 Å apart."}, {"higher_by_eV": {"HSE06": 0.2}, "net_spin_μB": 0, "structure": "One Ta lies on a site of W, with 6 Se at 2.56 Å and 6 W at 3.29 (×2), 3.31 (×3) and 3.34 Å. One H lies 0.14 Å beyond the sheet's outer plane of atoms, bridging two atoms, with 1 Se at 1.71 Å and 1 W at 1.80 Å. The Ta and the H are 3.56 Å apart."}]}, {"charge": -1, "method": "HSE06", "net_spin_μB": 1, "structure": "One Ta lies on a site of W, with 6 Se at 2.56 (×4), 2.57 and 2.62 Å and 6 W at 3.31 (×5) and 3.35 Å. One H lies 1.18 Å beyond the sheet's outer plane of atoms, leaning from its nearest atom, with 1 Se at 1.55 Å. The Ta and the H are 3.30 Å apart.", "largest_moments_μB": ["W 0.60", "H 0.13", "Se 0.11"], "Bader_charges_e": ["Ta +1.62", "H -0.10"], "one_electron_levels_in_the_gap_eV": {"HSE06": ["0.57: up, filled, 51% on W, 35% on Se, 12% on H", "1.87: down, empty, 50% on W, 36% on Se, 12% on H"], "r²SCAN+rVV10 with spin–orbit coupling": ["0.41: filled", "1.23: empty"]}, "charge_correction_eV": 0.74, "nearest_atoms": ["Ta 0.29 0.82 0.06", "H -0.29 -0.82 2.87", "Se -1.30 -0.20 1.87", "Se -1.37 -0.15 -1.63", "Se 1.95 -0.14 -1.64", "Se 0.30 2.73 -1.65", "Se 0.29 2.77 1.71", "Se 1.99 -0.15 1.71", "Se 0.31 -3.01 1.69", "W -1.35 -2.04 0.06", "W -1.36 3.68 0.00", "W 1.94 3.68 0.02", "W 1.95 -2.04 0.03", "W 3.60 0.82 0.01", "W -3.06 0.85 -0.07", "Se -3.02 -2.99 1.69"], "next_states_found": [{"higher_by_eV": {"HSE06": 0.01}, "net_spin_μB": 1, "structure": "One Ta lies on a site of W, with 6 Se at 2.56 Å and 6 W at 3.30 Å. One H lies 1.14 Å beyond the sheet's outer plane of atoms, leaning from its nearest atom, with 1 Se at 1.55 Å. The Ta and the H are 3.77 Å apart."}, {"higher_by_eV": {"HSE06": 0.16}, "net_spin_μB": 1, "structure": "One Ta lies 0.05 Å along the normal from a site of W, with 6 Se at 2.54 (×3), 2.57 (×2) and 2.70 Å and 6 W at 3.29 (×4) and 3.32 (×2) Å. One H lies 1.18 Å beyond the sheet's outer plane of atoms, leaning from its nearest atom, with 1 Se at 1.65 Å. The Ta and the H are 4.36 Å apart."}]}, {"charge": -2, "method": "HSE06", "net_spin_μB": 0, "structure": "One Ta lies on a site of W, with 6 Se at 2.56 Å and 6 W at 3.30 Å. One H lies 1.22 Å beyond the sheet's outer plane of atoms, leaning from its nearest atom, with 1 Se at 1.61 Å. The Ta and the H are 3.75 Å apart.", "Bader_charges_e": ["Ta +1.65", "H -0.20"], "one_electron_levels_in_the_gap_eV": {"HSE06": ["1.12: filled, 54% on W, 33% on Se, 12% on H"], "r²SCAN+rVV10 with spin–orbit coupling": ["0.85 (×2): filled"]}, "charge_correction_eV": 3.0, "nearest_atoms": ["Ta 0.00 1.20 0.04", "H 0.00 -1.20 2.92", "Se 0.00 -2.47 1.92", "Se 1.68 0.24 1.72", "Se -1.68 0.24 1.72", "Se 1.66 0.20 -1.62", "Se -1.66 0.20 -1.62", "Se 0.00 3.11 -1.66", "Se 0.00 3.14 1.71", "W 1.60 -1.68 0.08", "W -1.60 -1.68 0.08", "W -1.65 4.05 0.02", "W 1.65 4.05 0.02", "W 3.31 1.19 0.02", "W -3.31 1.19 0.02", "Se 3.29 -2.64 1.68", "Se -3.29 -2.64 1.69"], "next_states_found": [{"higher_by_eV": {"HSE06": 0.13}, "net_spin_μB": 0, "structure": "One Ta lies 0.05 Å along the normal from a site of W, with 6 Se at 2.56 (×4), 2.59 and 2.61 Å and 6 W at 3.21, 3.30 (×3) and 3.34 (×2) Å. One H lies 1.24 Å beyond the sheet's outer plane of atoms, leaning from its nearest atom, with 1 Se at 1.62 Å. The Ta and the H are 3.34 Å apart."}]}], "lowest_neutral_shapes_of_the_search": [{"method": "r²SCAN+rVV10, roughly, in the small cell", "above_the_lowest_eV": 0.0, "net_spin_μB": 0, "structure": "One Ta lies on a site of W, with 1 H at 1.87 Å, 6 Se at 2.57 (×3), 2.61 (×2) and 2.70 Å and 6 W at 3.32 Å. One H lies 1.84 Å along the normal and 0.36 Å sideways from a site of W, with 1 Se at 1.72 Å and 1 Ta at 1.87 Å. The Ta and the H are 1.87 Å apart."}, {"method": "r²SCAN+rVV10, roughly, in the small cell", "above_the_lowest_eV": 0.02, "net_spin_μB": 0, "structure": "One Ta lies on a site of W, with 1 H at 1.82 Å, 6 Se at 2.57 (×3) and 2.63 (×3) Å and 6 W at 3.32 Å. One H lies 1.83 Å along the normal from a site of W, with 1 Ta at 1.82 Å. The Ta and the H are 1.82 Å apart."}, {"method": "r²SCAN+rVV10, roughly, in the small cell", "above_the_lowest_eV": 0.19, "net_spin_μB": 0, "structure": "One Ta lies on a site of W, with 6 Se at 2.56 Å and 6 W at 3.30 (×3), 3.32 (×2) and 3.34 Å. One H lies 0.13 Å beyond the sheet's outer plane of atoms, bridging two atoms, with 1 Se at 1.71 Å and 1 W at 1.80 Å. The Ta and the H are 3.57 Å apart."}, {"method": "r²SCAN+rVV10, roughly, in the small cell", "above_the_lowest_eV": 0.21, "net_spin_μB": 0, "structure": "One Ta lies 0.10 Å sideways from a site of W, with 6 Se at 2.55 (×3), 2.56 (×2) and 2.58 Å and 6 W at 3.24 (×2), 3.31 (×2) and 3.46 (×2) Å. One H lies 1.34 Å beyond the sheet's outer plane of atoms, in line with a site of Se along the normal, with 1 Se at 1.48 Å. The Ta and the H are 3.74 Å apart."}], "the_same_neutral_atoms_as_another_defect": {"lower_by_eV": {"HSE06": 0.93, "r²SCAN+rVV10": 0.97}, "method": "HSE06", "net_spin_μB": 0, "structure": "One Ta lies on a site of W, with 1 H at 1.99 Å, 6 Se at 2.55 (×2) and 2.59 (×4) Å and 6 W at 3.28 (×2), 3.31 (×2) and 3.34 (×2) Å. One H lies in the sheet's middle plane, in a hollow, with 2 W at 1.90 Å and 1 Ta at 1.99 Å. The Ta and the H are 1.99 Å apart."}, "run_times": ["r²SCAN+rVV10 single point in our DFT code (48 atoms): 18 s on 4 vCPUs (AMD EPYC).", "r²SCAN+rVV10 rough relaxations of the search, up to eight in turn, in our DFT code, 20 runs (49 atoms): 113 to 6,459 s each on 4 vCPUs (AMD EPYC, Intel Xeon).", "relaxations with a learned potential, and not DFT (49 atoms): 11 s on one shared H100.", "relaxations with the learned potential PET-MAD, and not DFT (49 atoms): 194 s on 16 vCPUs (AMD EPYC).", "r²SCAN+rVV10 single point in our DFT code, 5 runs (108 to 109 atoms): 46 to 151 s each on 16 vCPUs (AMD EPYC, Intel Xeon).", "r²SCAN+rVV10 relaxation in our DFT code, 18 runs (109 atoms): 66 to 433 s each on 16 vCPUs (AMD EPYC, Intel Xeon).", "HSE06 single point in our DFT code (108 atoms): 17 s on one H200.", "HSE06 relaxation in our DFT code, 9 runs (109 atoms): 245 to 1,090 s each on 16 vCPUs (AMD EPYC, Intel Xeon).", "r²SCAN+rVV10 search for a lower electronic state in our DFT code, 4 runs (109 atoms): 432 to 1,523 s each on 16 vCPUs (AMD EPYC, Intel Xeon).", "HSE06 search for a lower electronic state in our DFT code, 3 runs (109 atoms): 49 to 78 s each on one H200.", "HSE06 relaxation in our DFT code, 2 runs (109 atoms): 19 to 26 s each on one H200.", "screened hybrid single point in our DFT code (108 atoms): 36 s on one H200.", "screened hybrid single point with a search for a lower electronic state in our DFT code (109 atoms): 52 s on one H200.", "rev-vdW-DF2 single point in our DFT code (108 atoms): 42 s on 16 vCPUs (AMD EPYC).", "rev-vdW-DF2 relaxation with a search for a lower electronic state in our DFT code, 3 runs (109 atoms): 90 to 806 s each on 16 vCPUs (AMD EPYC, Intel Xeon).", "r²SCAN+rVV10 spin–orbit single point in our DFT code (108 atoms): 15 s on one H200.", "r²SCAN+rVV10 spin–orbit single point with a search for a lower electronic state in our DFT code, 2 runs (109 atoms): 23 to 43 s each on one H200.", "HSE06 search for a lower electronic state in our DFT code, 2 runs (109 atoms): 1,326 to 1,681 s each on 32 vCPUs (AMD EPYC, Intel Xeon).", "screened hybrid single point with a search for a lower electronic state in our DFT code (109 atoms): 137 s on one H100.", "screened hybrid single point with a search for a lower electronic state in our DFT code (109 atoms): 4,405 s on 32 vCPUs (Intel Xeon).", "r²SCAN+rVV10 spin–orbit single point with a search for a lower electronic state in our DFT code (109 atoms): 344 s on 32 vCPUs (AMD EPYC)."]}